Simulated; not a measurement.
{"formula": "Ba3GeS5", "space_group": "Pnma", "property": "phonon spectrum", "method": {"name": "harmonic phonons by finite displacements in r²SCAN+rVV10", "program": "The DFT code for the forces and phonopy 4.13 for the interpolation, with our own scripts for the force constants and sums", "known_error": "In our tests of r²SCAN on insulators without moments, the highest optical frequency at Γ, without any longitudinal shift, was typically 1.3% from the measured one (91 crystals) and the entropy at 298 K 1.2% (62), with nine in ten within about 6 and 4%, but one soft polar mode was 30% too low."}, "notes": ["The force constants are from frozen waves at 8 distinct wavevectors, on a superlattice that is at least 17 Å across.", "The LO–TO splitting is from Born charges and ε∞ found by perturbation theory with r²SCAN.", "The optical frequencies at Γ are without the shift of the longitudinal modes.", "The sums over the modes are given whether or not the crystal survives to each temperature, and leave out anharmonicity and thermal expansion.", "An instability between the calculated wavevectors could be missed, as could a weak one to a uniform strain.", "The Debye temperature is that of a Debye spectrum with the same mean frequency, and can lie far from the usual one, which rests on the sound waves.", "The dispersion's lines are in the reciprocal axes of the conventional cell, and run from Γ up to the wave that doubles the primitive cell. A point with * is interpolated, which is least sure for the lowest branches, and can make a real mode imaginary. At ζ = 0 the longitudinal modes have their shift for that direction. Only the lowest and the highest modes are listed, and … stands for the rest.", "Wavevectors q are in the reciprocal axes of the conventional cell.", "The remaining notes are on the crystal's structure and ground state.", "The gap in r²SCAN+rVV10 is typically 20 to 30% too narrow, by our tests."], "structure": {"cell": {"a": 12.001, "b": 9.564, "c": 8.599}, "sites": [["Ba", "4c", 0.0203, 0.25, 0.1128], ["Ba", "8d", 0.182, 0.0179, 0.5761], ["Ge", "4c", 0.4008, 0.25, 0.8054], ["S", "4c", 0.2188, 0.25, 0.8493], ["S", "4c", 0.2657, 0.25, 0.3182], ["S", "4c", 0.4988, 0.25, 0.0201], ["S", "8d", 0.0557, 0.5593, 0.1801]], "relaxed_in": "r²SCAN+rVV10", "starting_structure": "a measured one from the Crystallography Open Database"}, "values": {"has_imaginary_modes": false, "highest_frequency_cm-1": 446, "optical_frequencies_at_gamma_cm-1": [44, 46, 47, 47, 52, 54, 56, 61, 62, 62, 63, 64, 66, 66, 66, 68, 70, 73, 73, 74, 76, 76, 76, 79, 80, 82, 87, 92, 92, 92, 93, 99, 100, 101, 107, 109, 111, 112, 113, 113, 120, 120, 122, 124, 125, 125, 126, 126, 131, 131, 132, 134, 134, 139, 142, 142, 143, 148, 149, 150, 156, 156, 156, 159, 160, 174, 174, 180, 182, 183, 186, 189, 192, 195, 198, 201, 203, 205, 208, 210, 210, 211, 212, 213, 219, 223, 227, 229, 232, 380, 381, 386, 390, 412, 414, 414, 416, 420, 420, 420, 422, 423, 427, 434, 434], "highest_longitudinal_frequency_at_gamma_cm-1": 446, "frequencies_at_zone_boundary_cm-1": {"q = (1/2, 0, 0)": [29, 29, 29, 29, 48, 48, 52, 52, 56, 56, 58, 58, 61, 61, 65, 65, 66, 66, 68, 68, 71, 71, 74, 74, 76, 76, 80, 80, 87, 87, 89, 89, 93, 93, 106, 106, 106, 106, 107, 107, 114, 114, 118, 118, 121, 121, 123, 123, 125, 125, 130, 130, 132, 132, 140, 140, 141, 141, 142, 142, 146, 146, 152, 152, 155, 155, 160, 160, 174, 174, 184, 184, 185, 185, 191, 191, 200, 200, 204, 204, 207, 207, 210, 210, 211, 211, 227, 227, 227, 227, 230, 230, 383, 383, 389, 389, 414, 414, 417, 417, 420, 420, 423, 423, 426, 426, 434, 434], "q = (0, 1/2, 0)": [36, 36, 37, 37, 48, 48, 49, 49, 60, 60, 61, 61, 64, 64, 65, 65, 70, 70, 70, 70, 74, 74, 79, 79, 81, 81, 83, 83, 85, 85, 89, 89, 92, 92, 101, 101, 101, 101, 108, 108, 117, 117, 118, 118, 121, 121, 122, 122, 125, 125, 126, 126, 135, 135, 136, 136, 139, 139, 148, 148, 149, 149, 150, 150, 152, 152, 165, 165, 178, 178, 179, 179, 184, 184, 192, 192, 197, 197, 201, 201, 209, 209, 210, 210, 218, 218, 219, 219, 226, 226, 229, 229, 380, 380, 388, 388, 413, 413, 415, 415, 418, 418, 419, 419, 437, 437, 443, 443], "q = (0, 0, 1/2)": [40, 40, 40, 40, 52, 52, 52, 52, 55, 55, 61, 61, 62, 62, 67, 67, 67, 67, 69, 69, 76, 76, 77, 77, 77, 77, 79, 79, 90, 90, 90, 90, 96, 96, 100, 100, 107, 107, 108, 108, 109, 109, 113, 113, 113, 113, 122, 122, 123, 123, 128, 128, 135, 135, 136, 136, 138, 138, 144, 144, 149, 149, 150, 150, 165, 165, 172, 172, 180, 180, 183, 183, 186, 186, 190, 190, 192, 192, 199, 199, 208, 208, 212, 212, 213, 213, 221, 221, 226, 226, 230, 230, 381, 381, 388, 388, 412, 412, 416, 416, 417, 417, 420, 420, 434, 434, 437, 437], "q = (1/2, 1/2, 0)": [41, 41, 41, 41, 48, 48, 48, 48, 57, 57, 57, 57, 67, 67, 67, 67, 70, 70, 70, 70, 76, 76, 76, 76, 83, 83, 83, 83, 89, 89, 89, 89, 94, 94, 94, 94, 102, 102, 102, 102, 119, 119, 119, 119, 121, 121, 121, 121, 125, 125, 125, 125, 140, 140, 140, 140, 142, 142, 142, 142, 151, 151, 151, 151, 152, 152, 152, 152, 180, 180, 180, 180, 188, 188, 188, 188, 200, 200, 200, 200, 209, 209, 209, 209, 220, 220, 220, 220, 228, 228, 228, 228, 385, 385, 385, 385, 414, 414, 414, 414, 418, 418, 418, 418, 439, 439, 439, 439], "q = (1/2, 0, 1/2)": [43, 43, 44, 44, 48, 48, 51, 51, 57, 57, 58, 58, 63, 63, 64, 64, 65, 65, 73, 73, 76, 76, 76, 76, 79, 79, 82, 82, 87, 87, 91, 91, 93, 93, 97, 97, 105, 105, 109, 109, 112, 112, 115, 115, 116, 116, 118, 118, 121, 121, 128, 128, 134, 134, 136, 136, 142, 142, 142, 142, 151, 151, 156, 156, 158, 158, 164, 164, 183, 183, 185, 185, 187, 187, 188, 188, 193, 193, 195, 195, 211, 211, 211, 211, 214, 214, 220, 220, 230, 230, 230, 230, 384, 384, 385, 385, 412, 412, 416, 416, 417, 417, 420, 420, 434, 434, 436, 436], "q = (0, 1/2, 1/2)": [44, 44, 44, 44, 49, 49, 53, 53, 54, 54, 58, 58, 64, 64, 68, 68, 71, 71, 75, 75, 76, 76, 77, 77, 83, 83, 86, 86, 91, 91, 93, 93, 99, 99, 99, 99, 99, 99, 106, 106, 113, 113, 115, 115, 115, 115, 119, 119, 126, 126, 128, 128, 130, 130, 134, 134, 139, 139, 141, 141, 145, 145, 149, 149, 156, 156, 175, 175, 180, 180, 187, 187, 187, 187, 189, 189, 194, 194, 198, 198, 206, 206, 208, 208, 216, 216, 220, 220, 221, 221, 232, 232, 381, 381, 388, 388, 413, 413, 414, 414, 415, 415, 416, 416, 438, 438, 443, 443], "q = (1/2, 1/2, 1/2)": [47, 47, 47, 47, 48, 48, 48, 48, 58, 58, 58, 58, 64, 64, 64, 64, 73, 73, 73, 73, 76, 76, 76, 76, 87, 87, 87, 87, 89, 89, 89, 89, 98, 98, 98, 98, 106, 106, 106, 106, 111, 111, 111, 111, 119, 119, 119, 119, 125, 125, 125, 125, 132, 132, 132, 132, 141, 141, 141, 141, 147, 147, 147, 147, 164, 164, 164, 164, 185, 185, 185, 185, 189, 189, 189, 189, 192, 192, 192, 192, 207, 207, 207, 207, 221, 221, 221, 221, 227, 227, 227, 227, 384, 384, 384, 384, 414, 414, 414, 414, 416, 416, 416, 416, 440, 440, 440, 440]}, "dispersion_cm-1": {"(ζ, 0, 0)": {"ζ = 0": [0, 0, 0, 44, 46, 47, 47, 52, 54, 56, 61, 62, 62, 63, 64, 66, 66, "…", 423, 425, 427, 434, 434], "ζ = 1/4*": [15, 15, 27, 39, 40, 47, 50, 52, 55, 56, 60, 62, 62, 62, 64, "…", 423, 425, 427, 434, 434], "ζ = 1/2": [29, 29, 29, 29, 48, 48, 51, 51, 56, 56, 58, 58, 61, 61, 65, 65, 66, 66, 68, 68, 71, 71, 74, 74, 76, 76, 80, 80, 87, 87, "…", 417, 417, 420, 420, 423, 423, 426, 426, 434, 434]}, "(0, ζ, 0)": {"ζ = 0": [0, 0, 0, 44, 46, 47, 47, 52, 54, 56, 61, 62, 62, 63, 64, 66, 66, "…", 423, 427, 434, 434, 446], "ζ = 1/4*": [19, 19, 38, 46, 46, 48, 50, 51, 55, 55, 58, 59, 63, 64, 65, "…", 421, 432, 436, 438, 446], "ζ = 1/2": [36, 36, 37, 37, 48, 48, 49, 49, 60, 60, 61, 61, 64, 64, 65, 65, 70, 70, 70, 70, 73, 73, 79, 79, 81, 81, 83, 83, 85, 85, "…", 415, 415, 418, 418, 419, 419, 437, 437, 443, 443]}, "(0, 0, ζ)": {"ζ = 0": [0, 0, 0, 44, 46, 47, 47, 52, 54, 56, 61, 62, 62, 63, 64, 66, 66, "…", 423, 427, 434, 434, 437], "ζ = 1/4*": [21, 21, 37, 47, 47, 50, 50, 52, 54, 56, 59, 62, 62, 64, 64, 67, "…", 420, 433, 434, 434, 437], "ζ = 1/2": [39, 39, 40, 40, 52, 52, 52, 52, 55, 55, 61, 61, 62, 62, 67, 67, 67, 67, 69, 69, 76, 76, 77, 77, 77, 77, 79, 79, 90, 90, "…", 416, 416, 417, 417, 420, 420, 434, 434, 437, 437]}}, "density_of_states": {"bin_width_cm-1": 25, "percent_of_modes": [0, 5, 14, 13, 13, 11, 6, 10, 8, 3, 0, 0, 0, 0, 0, 4, 7, 4]}, "mean_frequency_cm-1": 169, "mean_frequency_by_element_cm-1": {"Ba": 83, "Ge": 223, "S": 209}, "debye_temperature_of_the_mean_frequency_K": 323, "widest_gap_cm-1": 144, "branch_groups": [{"branches": 92, "range_cm-1": [0, 236], "kinetic_energy_percent": {"S": 52, "Ba": 39}}, {"branches": 4, "range_cm-1": [380, 390], "kinetic_energy_percent": {"S": 84, "Ge": 16}}, {"branches": 12, "range_cm-1": [411, 446], "kinetic_energy_percent": {"S": 75, "Ge": 25}}], "zero_point_energy_meV_per_atom": 31.4, "vibrational_free_energy_meV_per_atom": {"50 K": 30, "100 K": 25, "200 K": 3, "298 K": -29, "600 K": -172, "1000 K": -420}, "vibrational_entropy_J_per_K_mol_atoms": {"50 K": 5.2, "100 K": 14.1, "200 K": 27.4, "298 K": 36.3, "600 K": 53.1, "1000 K": 65.7}, "isochoric_heat_capacity_J_per_K_mol_atoms": {"50 K": 9.1, "100 K": 16.3, "200 K": 21.5, "298 K": 23.2, "600 K": 24.5, "1000 K": 24.8}, "isochoric_specific_heat_at_298_K_J_per_g_K": 0.323, "mean_on_site_force_constant_N_per_m": {"Ba": 65, "Ge": 294, "S": 106}, "rms_displacement_along_one_axis_at_298_K_Å": {"Ba": 0.111, "Ge": 0.091, "S": 0.117}, "rms_displacement_along_one_axis_at_0_K_Å": {"Ba": 0.042, "Ge": 0.04, "S": 0.058}, "rms_displacement_by_axis_at_298_K_Å": {"Ba": {"a": 0.111, "b": 0.103, "c": 0.119}, "Ge": {"a": 0.094, "b": 0.088, "c": 0.092}, "S": {"a": 0.115, "b": 0.115, "c": 0.12}}}, "ground_state": {"method": "r²SCAN+rVV10", "program": "dft", "energy_above_hull_meV_per_atom": 0, "magnetic_order": "none"}, "notes_on_the_results": {"notes": ["The zone's boundary is listed only where a wave doubles the cell. The softest mode there has 70% of its kinetic energy on Ba and 21% on S, and moves the atoms mostly along c. Ba moves furthest."]}, "run_times": {"this_property": ["r²SCAN+rVV10 single point, 137 runs: from 23 s (36 atoms, 32 k-points) to 90 s (72 atoms, 16 k-points) on 16 vCPUs, summing to 2.1 h.", "r²SCAN DFPT permittivity and Born charges with their ground state (36 atoms, 24 k-points, further k-points of its own for the field's response): 4 s on one H100 GPU.", "phonopy, phonon spectrum and thermal properties from given force constants (36 atoms): 6 s on 4 vCPUs (AMD EPYC).", "phonopy, phonon density of states from given force constants (36 atoms): 2 s on 4 vCPUs (AMD EPYC).", "phonopy, phonon dispersion from given force constants (36 atoms): 2 s on 4 vCPUs (AMD EPYC).", "Together these used 33 vCPU-hours and 4 s of an H100."]}}